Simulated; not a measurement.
{"formula": "Cu3Au", "space_group": "Pm-3m", "property": "phonon spectrum", "method": {"name": "harmonic phonons by finite displacements in r²SCAN", "program": "The DFT code for the forces and phonopy 4.13 for the interpolation, with our own scripts for the force constants and sums", "known_error": "In our tests on crystals that r²SCAN makes metals without moments, the entropy at 298 K was typically 2% from the measured one and at worst 13% too low (13 crystals), the highest optical frequency at Γ, without any longitudinal shift, typically 4% and at worst 14% (14), and the zone's boundary wasn't tested."}, "notes": ["The force constants are from frozen waves at 5 distinct wavevectors, on a superlattice that is at least 10 Å across.", "The electrons are smeared by 0.15 eV, which weakens any anomaly that comes from the Fermi surface.", "The sums over the modes are given whether or not the crystal survives to each temperature, and leave out anharmonicity, thermal expansion and the electrons' part.", "The k-points can move a metal's low modes far: in our tests a denser mesh raised one by half in one metal, and made a large imaginary one real in another.", "An instability that the Fermi surface causes between the calculated wavevectors could be missed, as could a weak one to a uniform strain.", "The Debye temperature is that of a Debye spectrum with the same mean frequency, and can lie far from the usual one, which rests on the sound waves.", "The dispersion's lines are in the reciprocal axes of the conventional cell, and run from Γ up to the wave that doubles the primitive cell. A point with * is interpolated, which is least sure for the lowest branches, and can make a real mode imaginary.", "The values leave out spin–orbit coupling."], "values": {"has_imaginary_modes": false, "highest_frequency_cm-1": 229, "optical_frequencies_at_gamma_cm-1": [120, 120, 120, 171, 171, 171, 216, 216, 216], "frequencies_at_zone_boundary_cm-1": {"R": [68, 68, 68, 80, 80, 142, 142, 142, 177, 229, 229, 229], "X": [81, 81, 108, 108, 110, 136, 174, 183, 183, 189, 191, 191], "M": [82, 82, 82, 109, 121, 146, 156, 172, 172, 200, 200, 208]}, "dispersion_cm-1": {"(ζ, 0, 0)": {"ζ = 0": [0, 0, 0, 120, 120, 120, 171, 171, 171, 216, 216, 216], "ζ = 1/8*": [26, 26, 44, 119, 120, 120, 171, 171, 172, 214, 214, 214], "ζ = 1/4*": [51, 51, 85, 116, 117, 117, 172, 173, 173, 207, 207, 207], "ζ = 3/8*": [71, 71, 109, 112, 112, 122, 173, 177, 177, 196, 198, 198], "ζ = 1/2": [81, 81, 108, 108, 110, 136, 174, 183, 183, 189, 191, 191]}, "(ζ, ζ, 0)": {"ζ = 0": [0, 0, 0, 120, 120, 120, 171, 171, 171, 216, 216, 216], "ζ = 1/8*": [25, 37, 67, 116, 119, 121, 169, 171, 174, 211, 212, 213], "ζ = 1/4*": [49, 71, 105, 105, 118, 131, 162, 171, 181, 199, 204, 206], "ζ = 3/8*": [70, 91, 93, 98, 119, 151, 152, 172, 182, 192, 202, 206], "ζ = 1/2": [82, 82, 82, 109, 121, 146, 156, 172, 172, 200, 200, 208]}, "(ζ, ζ, ζ)": {"ζ = 0": [0, 0, 0, 120, 120, 120, 171, 171, 171, 216, 216, 216], "ζ = 1/8*": [35, 35, 82, 116, 116, 123, 166, 173, 173, 208, 211, 211], "ζ = 1/4": [61, 61, 103, 103, 114, 149, 155, 167, 167, 200, 211, 211], "ζ = 3/8*": [70, 70, 88, 88, 89, 146, 149, 149, 171, 219, 223, 223], "ζ = 1/2": [68, 68, 68, 80, 80, 142, 142, 142, 177, 229, 229, 229]}}, "density_of_states": {"bin_width_cm-1": 20, "percent_of_modes": [0, 1, 2, 10, 13, 15, 3, 12, 17, 8, 17, 2]}, "mean_frequency_cm-1": 142, "mean_frequency_by_element_cm-1": {"Cu": 154, "Au": 107}, "debye_temperature_of_the_mean_frequency_K": 273, "widest_gap_cm-1": 0, "zero_point_energy_meV_per_atom": 26.5, "vibrational_free_energy_meV_per_atom": {"50 K": 26, "100 K": 21, "200 K": 0, "298 K": -33, "600 K": -178, "1000 K": -429}, "vibrational_entropy_J_per_K_mol_atoms": {"50 K": 4.1, "100 K": 13.2, "200 K": 27.5, "298 K": 36.8, "600 K": 53.8, "1000 K": 66.5}, "isochoric_heat_capacity_J_per_K_mol_atoms": {"50 K": 8.6, "100 K": 17.6, "200 K": 22.7, "298 K": 23.9, "600 K": 24.7, "1000 K": 24.8}, "isochoric_specific_heat_at_298_K_J_per_g_K": 0.246, "mean_on_site_force_constant_N_per_m": {"Cu": 96, "Au": 162}, "rms_displacement_along_one_axis_at_298_K_Å": {"Cu": 0.089, "Au": 0.076}, "rms_displacement_along_one_axis_at_0_K_Å": {"Cu": 0.044, "Au": 0.031}}, "measured": ["Measured: Debye temperature 284 K.", "Measured: Debye temperature 285 K (ordered L1_2, calorimetric).", "Measured: heat capacity 24.5 J/(mol K) for Cu0.75Au0.25 (298.15 K, isothermal calorimetry).", "Measured: heat capacity 24.5 J/(mol K) for Cu0.75Au0.25, or 24.5 J/(K·mol of atoms) (298.15 K, isothermal calorimetry).", "Measured: standard entropy 37.15 J/(mol K) for Cu0.75Au0.25 (S(298.15 K) - S(0) from isothermal calorimetry)."], "structure": {"cell": {"a": 3.734}, "sites": [["Cu", "3c", 0, 0.5, 0.5], ["Au", "1a", 0, 0, 0]], "relaxed_in": "r²SCAN", "starting_structure": "a measured one from the Crystallography Open Database"}, "ground_state": {"method": "r²SCAN", "program": "dft", "energy_above_hull_meV_per_atom": 0, "magnetic_order": "none"}, "notes_on_the_results": {"notes": ["The zone's boundary is listed only where a wave doubles the cell. The softest mode there has 79% of its kinetic energy on Au and 21% on Cu. Au moves furthest.", "The spectrum has no gap wider than 6 cm⁻¹."]}, "run_times": {"this_property": ["r²SCAN single point (4 atoms, 3,456 k-points): 4 s on 4 vCPUs (AMD EPYC).", "r²SCAN single point, 8 runs: from 22 s (4 atoms, 3,456 k-points) to 5.7 min (16 atoms, 864 k-points) on 16 vCPUs, summing to 12 min.", "phonopy, phonon spectrum and thermal properties from given force constants (4 atoms): 1 s on 4 vCPUs (AMD EPYC).", "phonopy, phonon density of states from given force constants (4 atoms): 1 s on 4 vCPUs (AMD EPYC).", "phonopy, phonon dispersion from given force constants (4 atoms): 1 s on 4 vCPUs (AMD EPYC).", "Together these used 3.3 vCPU-hours."]}}